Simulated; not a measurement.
{"formula": "CuAu2Zn", "space_group": "I-4m2", "property": "optical response and colour of a metal", "method": {"name": "r²SCAN", "program": "dft", "known_error": "In our tests on 21 metals, its reflectance near 633 nm missed the measured one by 4 percentage points in the median, but by 19 to 28 in copper, TiN and AuAl₂, and in an earlier test by 38 in VN."}, "notes": ["The spectrum is that of independent particles, without local fields or spin–orbit coupling. The free electrons' damping isn't calculated, but taken as 0.1 eV. The transitions between bands are smeared by 0.1 eV, and their lifetimes, which would smooth peaks and dips, are left out.", "A reflectance is a flat surface's at normal incidence, and the colour is that of its mirror reflection in daylight. They and ε are means over polarisations. The film is free-standing and has that mean ε, and the sunlight is AM1.5G. The sphere is far smaller than the wavelength, and a value for a range is a mean over photon energy.", "r²SCAN puts the filled d bands of Cu and Au too high, so any transitions from them begin too low, in a true metal by some tenths of an eV.", "The lowest plasmon is taken as the first energy at which ε₁ rises through zero with an ε₂ under 2, or under 5 if that zero is sharp."], "values": {"unscreened_plasma_energy_of_free_electrons_eV": 8.37, "least_unscreened_plasma_energy_over_polarisations_eV": 8.03, "polarisation_of_plasmon_and_onset": "along c", "lowest_plasmon_eV": null, "interband_onset_eV": null, "reflectance_percent": {"450 nm": 47, "550 nm": 69, "633 nm": 85, "650 nm": 87}, "permittivity_at_633_nm": {"ε1": -14, "ε2": 5.0}, "interband_ε2": {"0.5 eV": 57, "0.75 eV": 36, "1 eV": 24, "1.25 eV": 12, "1.5 eV": 7.0, "2 eV": 4.1, "3 eV": 8.8, "5 eV": 4.9}, "plasmonic_quality_−ε1/ε2_at_633_nm": 2.9, "colour_CIELAB": {"L*": 87, "a*": 7, "b*": 21, "C*": 22}, "sunlight_absorbed_by_an_opaque_piece_percent": 21, "daylight_through_a_10_nm_film_percent": 49, "width_of_hyperbolic_range_eV": 0.0, "absorption_of_a_small_sphere_in_water_um2_per_um3": {"400 to 700 nm": 27, "700 to 1350 nm": 1.3}, "mean_interband_ε2_from_800_to_2500_nm": 26}, "structure": {"cell": {"a": 3.828, "c": 8.263}, "sites": [["Cu", "2a", 0, 0, 0], ["Au", "2b", 0, 0, 0.5], ["Au", "2c", 0, 0.5, 0.25], ["Zn", "2d", 0, 0.5, 0.75]], "relaxed_in": "r²SCAN", "starting_structure": "a calculated one from the Alexandria database"}, "ground_state": {"method": "r²SCAN", "program": "dft", "energy_above_hull_meV_per_atom": 16, "magnetic_order": "none"}, "notes_on_the_results": {"notes": ["The free electrons' plasma energy is 8.37 eV (8.0 across c and 9.0 along c). The plasmon is given for light polarised along c, where the crystal conducts best. That polarisation's ε₁ first rises through zero at 8.49 eV, but with an ε₂ of 3.1 that is too damped to count as a plasmon. With such a loss a zero counts only if its width is under a fifth of its energy, and this one's width is more than that energy. That polarisation has no plasmon up to 20 eV.", "Up to 8 eV, the mean ε₂ of the transitions between bands has local peaks of 59 at 0.5 eV and 8.8 at 3.0 eV. For light polarised along c, the ε₂ of the transitions between bands is already over 1 at 0.3 eV, the lowest energy that is looked at, so no onset is given.", "At 633 nm, depending on the polarisation, it reflects 84% across c and 89% along c, a contrast of 6 points by the unrounded values.", "Between 0.5 and 5 eV, a small sphere of it in water absorbs with its most prominent peak at 2.45 eV, where its cross-section for each volume is 42 μm² per μm³ and ε is −3.7 + 5.4i for the polarisation that absorbs most. By 5 eV that cross-section has risen further, to 86. The sphere's plasmon needs ε₁ near −3.5 and a small ε₂.", "From 7.37 eV to 8 eV, the highest that is looked at, ε₁ is negative for one polarisation and positive for another. But to count as hyperbolic it has to be larger in size than ε₂ in both, and no such range is 0.05 eV wide. Within that stretch it comes nearest at 7.82 eV, where ε is 0.21 + 3.3i across c and −0.22 + 3.4i along c.", "The remaining notes are on the crystal's structure and ground state.", "The crystal's relaxation began in space group Imm2 with 4 atoms in the primitive cell, and ended within 0.03 Å of the higher symmetry of space group I-4m2.", "The crystal lies 16 meV per atom above another structure of this formula, one from the Materials Project in space group Fm-3m."]}, "run_times": {"this_property": ["r²SCAN single point with independent-particle optics (4 atoms, 972 k-points, 486-point k-mesh for the optics, 56 bands, k·p interpolation between the k-points): 39 s on 4 vCPUs (Intel Xeon)."]}}